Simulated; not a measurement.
{"formula": "RbNaTiF6", "space_group": "P312", "property": "relaxed structure and formation energy", "method": {"name": "r²SCAN", "program": "dft", "known_error": "On oxides and halides in our tests, it missed measured formation enthalpies by 0.07 eV per atom and volumes by 1% on average. Its competing phases and elements may have used any of our builds. Put on one zero, their energies agreed within 0.13 meV per atom in nine of ten, but about one magnetic run in fifty ended in another state."}, "notes": ["A learned potential took the relaxation's first steps, and DFT finished it. No distortion of lower symmetry was looked for, except any that an order of spins or orbitals brings, so the crystal may be unstable against one.", "The hull is built from a list of measured and predicted phases of these elements, in the same method. Most of those were relaxed by a learned potential and then loosely by DFT, which in a few left the potential's cell as it was.", "In our tests the cohesive energies of 22 transition metals missed by 0.4 eV per atom on average, and a compound carries its elements' errors in proportion.", "The formation energy is relative to bcc Rb, bcc Na, ω-Ti (lower in r²SCAN than its usual form) and F₂ molecules.", "Our list of phases has no other structure of this formula, so none was compared.", "The gap of a halide in r²SCAN is typically 25 to 35% too narrow, by our tests."], "structure": {"cell": {"a": 5.662, "c": 5.769}, "sites": [["Rb", "1a", 0, 0, 0], ["Na", "1d", "1/3", "2/3", 0.5], ["Ti", "1f", "2/3", "1/3", 0.5], ["F", "6l", 0.4051, 0.0521, 0.6858]], "relaxed_in": "r²SCAN", "before_relaxation": {"source": "a calculated one from the Alexandria database", "space_group": "P312", "cell": {"a": 5.783, "c": 5.714}, "sites": [["Rb", "1a", 0, 0, 0], ["Na", "1d", "1/3", "2/3", 0.5], ["Ti", "1f", "2/3", "1/3", 0.5], ["F", "6l", 0.4079, 0.0541, 0.6894]]}}, "values": {"formation_energy_eV_per_atom": -3.482, "energy_above_hull_meV_per_atom": 21, "cohesive_energy_eV_per_atom": 4.79, "band_gap_eV": 5.64, "gap_is_direct": false, "least_direct_gap_eV": 5.66, "density_g_per_cm3": 2.8, "volume_Å3_per_atom": 17.79, "magnetic_order": "none", "dimensions_of_bonding": 3, "is_polar": false, "nearest_neighbours_Å": {"Ti–F": 1.88, "Na–F": 2.28, "Rb–F": 2.82}, "neighbours": {"Rb": "6 F at 2.82 Å [RbF₆ octahedron, angles 83 to 104°]", "Na": "6 F at 2.28 Å", "Ti": "6 F at 1.88 Å [TiF₆ octahedron, angles 85 to 94°]", "F": "1 Ti at 1.88 Å, 1 Na at 2.28 Å and 1 Rb at 2.82 Å"}, "shortest_distances_of_other_pairs_Å": {"Na–Ti": 3.27}, "lowest_mixture_of_other_formulas": [{"formula": "Na2TiF6", "space_group": "P321", "share_of_atoms": 0.5, "formation_energy_eV_per_atom": -3.466, "structure_is_from": "the Materials Project"}, {"formula": "Rb2TiF6", "space_group": "P-3m1", "share_of_atoms": 0.5, "formation_energy_eV_per_atom": -3.539, "structure_is_by_analogy": true}], "energy_above_that_mixture_meV_per_atom": 21}, "notes_on_the_results": {"notes": ["Through its 6 F, Na shares edges with 3 Ti. Through its 6 F, Ti shares edges with 3 Na. That count leaves out Rb.", "No moments survive from a start with parallel spins.", "The band gap is indirect, from M to Γ. The least direct gap lies at Γ."]}, "run_times": {"relaxation_and_ground_state": ["The learned potential PET-MAD, first guess at the structure, which DFT may not use (9 atoms): 10 s on 4 vCPUs (AMD EPYC).", "r²SCAN single point, 2 runs (9 atoms): 13 s (4×4×4 k-mesh, spin-polarised) and 20 s (7×7×7 k-mesh) on 4 vCPUs (Intel Xeon).", "r²SCAN relaxation (9 atoms, 4×4×4 k-mesh, 4 steps): 14 s on 4 vCPUs (Intel Xeon).", "r²SCAN single point with band energies, 2 runs (9 atoms, 4×4×4 k-mesh): 9 s (bands at 10 k-points) and 18 s (bands at 67 k-points) on 4 vCPUs (Intel Xeon).", "Together these used 5.6 vCPU-minutes."]}}